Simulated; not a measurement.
{"formula": "Y2RuAg", "space_group": "P4/mmm", "property": "Bader charges", "method": {"name": "r²SCAN, with Bader's analysis of the density", "program": "our DFT code", "known_error": "In our tests on over 100 crystals, our DFT code's and VASP's mean charges of an element differed by 0.01 e in the median, and by about 0.3 e at most, in perchlorates, where our DFT code's match a calculation with all the electrons."}, "notes": ["A Bader charge is not an oxidation state: in a salt it's usually smaller, and in an alloy it also counts how the atoms share the space.", "Our own script averages the atoms' charges, and gives any maximum of the density on a bond between two like atoms of a non-metal or metalloid to those atoms.", "Electrons between the atoms, as in an electride, count as an atom's unless the density has a maximum there."], "structure": {"cell": {"a": 4.933, "c": 3.52}, "sites": [["Y", "2e", 0, 0.5, 0.5], ["Ru", "1a", 0, 0, 0], ["Ag", "1c", 0.5, 0.5, 0]], "relaxed_in": "r²SCAN", "starting_structure": "a calculated one from the Open Quantum Materials Database"}, "values": {"mean_charges_e": {"Y": 1.56, "Ru": -1.79, "Ag": -1.32}, "mean_basin_volumes_Å3": {"Y": 15.6, "Ru": 28.7, "Ag": 25.9}}, "ground_state": {"method": "r²SCAN", "program": "our DFT code", "energy_above_hull_meV_per_atom": 81, "magnetic_order": "none"}, "notes_on_the_results": {"notes": ["The remaining notes are on the crystal's structure and ground state.", "The crystal lies 81 meV per atom above another structure of this formula, one from OQMD in space group P4/mmm too but with its atoms arranged differently."]}, "run_times": {"this_property": ["Our DFT code, r²SCAN single point with Bader charges (4 atoms, 2,400 k-points): 30 s on 4 vCPUs (Intel Xeon)."]}}